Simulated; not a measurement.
{"formula": "CuGePS", "space_group": "R3m", "property": "point defect", "of": {"defect": "N on S's site"}, "method": {"name": "r²SCAN supercell at one k-point, searched from several starting structures in PBEsol, corrected for its size, and set against HSE06's band edges", "program": "VASP 6.6.1, with our DFT code for the band edges and the permittivity, and pydefect 0.10.1 for the correction", "known_error": "Twenty-four acceptors' levels were 0.26 eV from measured ones on average, and mostly too deep; formation energies were 0.5 eV off for Schottky and Frenkel pairs, nearly all in halides, and a like calculation of neutral oxygen vacancies was 0.8 eV off; those tests had no host whose gap r²SCAN closes."}, "notes": ["N₂ is taken as no richer than at 1000 K and 1 bar, and all else is at 0 K.", "The remaining notes are on the crystal's structure and ground state.", "r²SCAN puts Cu's and Ag's filled d levels too high, so such a compound's gap is typically 0.6 to 1.1 eV too narrow, and can close."], "caution": "Some of these results are doubtful; see the notes after them.", "values": {"host_band_gap_eV": 0.64, "stable_charges": [0, -1], "transition_levels": [{"charges": "0/-1", "above_valence_band_eV": 0.05, "below_conduction_band_eV": 0.59, "kind": "shallow acceptor"}], "formation_energy_with_fermi_level_at_valence_band_top_eV": {"0": 2.57, "-1": 2.62}, "formation_energy_with_fermi_level_in_mid_gap_eV": 2.3, "growth_for_these_energies": {"favours_the_defect": "most", "chemical_potentials_from_elements_at_0_K_eV": {"N": -1.03, "S": -0.86}, "in_equilibrium_with": ["elemental Ge", "N₂ gas at 1000 K and 1 bar", "solid CuGe₂P₃ from Alexandria", "solid Cu₂P from Alexandria"]}}, "structure": {"cell": {"a": 3.747, "c": 18.463}, "sites": [["Cu", "3a", 0, 0, 0], ["Ge", "3a", 0, 0, 0.4928], ["P", "3a", 0, 0, 0.8798], ["S", "3a", 0, 0, 0.3731]], "relaxed_in": "r²SCAN", "starting_structure": "a calculated one, made by putting other elements into a structure from the Materials Project or the Crystallography Open Database and relaxing it with the learned potential PET-OMat"}, "ground_state": {"method": "r²SCAN", "program": "our DFT code", "energy_above_hull_meV_per_atom": 0, "magnetic_order": "none"}, "notes_on_the_results": {"notes": ["Charges from +1 to −1 were calculated, in a supercell of 48 atoms whose images lie 9.9 Å apart. There, at one mean-value k-point, away from Γ, VASP relaxed seven defect structures with PBEsol, and then, with r²SCAN, the best at each charge that the defect held. A relaxation stops, often at its first step in the second functional, once it is predicted to gain under 4 meV more in the first or 8 meV in the second, and that gain is counted. One that runs out of steps may have up to 50 meV left. The size correction (after Kumagai and Oba) uses a static permittivity of 11.7 to 13.2 by axis, from our DFT code's perturbation theory with r²SCAN. That functional gives this crystal next to no gap, so the permittivity is a rough one, from a coarse k-mesh that avoids the points of high symmetry.", "Aligned by the mean electrostatic potential, HSE06's valence-band top lies 0.53 eV below r²SCAN's, and its conduction-band bottom 0.05 eV above r²SCAN's, whose gap is 0.06 eV with the supercell's settings. Unless it is said below, a deep level stays put while those edges move, so its depth changes by that edge's shift.", "The level (0/−1) is shallow: no deeper state of its hole was found by a search that began in PBEsol, and a hydrogen-like model with a calculated band mass of 0.52 free-electron masses binds it by roughly 0.048 eV.", "At a charge of −1, it has 1 Ge at 1.81 Å and 3 Cu at 1.99 Å, where S had 1 Ge at 2.21 Å and 3 Cu at 2.28 Å.", "With the Fermi level at the valence-band top, the formation energy is 3.01 eV at a charge of +1. By these runs that charge is never stable, and in a larger cell the defect may not keep it.", "With so narrow a gap in r²SCAN the bands are far from parabolic, so the band mass is rough, and so is a shallow level's depth. Only the nearest neighbours are listed, so longer bonds may be left out."]}, "run_times": {"this_property": ["Our DFT code, r²SCAN single point, 2 runs (4 atoms): 5 s (108 k-points) and 19 s (2,916 k-points) on 4 vCPUs (AMD EPYC).", "Our DFT code, HSE06 single point with band energies, 2 runs (4 atoms, 196 k-points): 21 s (bands at 1 k-point) and 25 s (bands at 3 k-points) on 16 vCPUs (AMD EPYC).", "Our DFT code, HSE06 single point (4 atoms, 196 k-points): 13 s on 16 vCPUs (AMD EPYC).", "Our DFT code, r²SCAN single point with band energies (4 atoms, 256 k-points, bands at 4 k-points): 6 s on 4 vCPUs (AMD EPYC).", "Our DFT code, r²SCAN DFPT permittivity and Born charges with their ground state (4 atoms, 108 k-points): 81 s on 4 vCPUs (AMD EPYC).", "Our DFT code, r²SCAN DFPT Γ-point phonons with their ground state (4 atoms, 108 k-points): 3.5 min on 4 vCPUs (AMD EPYC).", "pydefect, finite-size charge corrections, 7 runs: 2 to 3 s each on 4 vCPUs (Intel Xeon), summing to 17 s.", "Its runs, timed or not, include those on the perfect crystal, and any on an element, but not those behind its hull of competing phases."]}}